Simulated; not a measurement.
{"subject": "Diffusion of one Ag adatom on Cu(111) under 1.5% of biaxial compression", "series": ["Adatoms on Cu(111) under 1.5% of biaxial compression, in which the adatom changes", "Ag adatoms on Cu(111), under strain, in which the biaxial strain changes"], "substrate": "The cell has Cu₆₄ and one adatom, in 9.92 × 9.92 Å at 60°, and is 21.7 Å high. It was cut from the fcc crystal (a = 3.561 Å in r²SCAN+rVV10), with close-packed rows along x, and its lowest 32 atoms are held. The clean slab was relaxed in each semilocal method, also from one random shake, which found nothing lower by over 0.02 eV. No other reconstruction was tried, whatever the real face does.", "method": {"r²SCAN+rVV10": "Plane-wave PAW in the DFT code, with a cutoff of 450 eV (the middle of a smooth one), 3 × 3 k-points centred on Γ, Gaussian smearing of 0.15 eV extrapolated to zero, and a dipole correction. Sites and saddles were run without spin, unless a test of each found a lower magnetic state. Each site and saddle is converged to 0.03 eV/Å on DFT's own forces, and each saddle's DFT curvature along its path is negative or nearly zero, unless a doubt says otherwise. Forces had an SCF tolerance of 1e-6 eV an atom, which is looser than the default. Each energy had the default, and the program's search for lower electronic states.", "PBEsol": "Converged in the same way at its own lattice constant (+0.1%), with a cutoff of 420 eV. Its points began at r²SCAN+rVV10's, and it had no search of its own for other sites or paths.", "RPBE": "Converged in the same way at its own lattice constant (+3.2%), with a cutoff of 420 eV. Its points began at r²SCAN+rVV10's, and it had no search of its own for other sites or paths.", "search": "The learned potential PET-MAD-S v1.6.0, corrected to this case's 9 r²SCAN+rVV10 points, proposed the structures. From 6 unlike places it found 2 sites and traced 1 path between sites, and 4 exchanges with one surface atom, of which DFT followed the lowest if it came within about 0.6 eV of the hops. Every energy here is DFT's, but which sites a saddle joins, and the stability of each point in other directions, rest on that corrected potential. An exchange that DFT didn't follow can still end far below the adatom's lowest site.", "left_out": "The energies have no zero-point or thermal part, and no spin–orbit coupling. The cell is neutral, and the surface has no defects but those named."}, "known_errors": ["No measurement on a strained, capped, alloyed or partly covered metal was compared. Against 87 measured barriers on flat faces, mostly of metals, r²SCAN+rVV10's median error is 26% (0.08 eV), more often too high than too low, which misses our mark of 20%. Between cases that share an adatom or a substrate and differ by over 0.1 eV, it has the right order in 169 of 186 pairs, with a mean error of 47% of the mean difference. The measurements have errors too, and those of different laboratories sometimes differ severalfold. On the 67 that all three have, the median errors are 25% in r²SCAN+rVV10, 26% in PBEsol and 19% in RPBE.", "Against 26 measured adsorption energies of metal atoms, nearly all on metals, r²SCAN+rVV10's median error is 26% (0.53 eV; always guessing the measured median gives 15%), and it binds too strongly in 21. That misses our mark of 10%.", "A harder search from other starts, begun on another potential, was made for 24 random cases of this sort. It changed none of 31 barriers by over 0.03 eV, and 2 more had a value in only one of the searches. Rearranged structures are only met by chance, and it met one over 0.1 eV below the usual search's lowest in 1 of those cases. In one its lowest site was 1.6 eV (20%) higher.", "In 15 random cases on flat metals, two more layers with a finer k-mesh and more vacuum changed barriers by a mean of 0.01 eV (2% of their mean size) and at most 0.03 eV, and adsorption energies by a mean of 0.04 eV (1% or less of their mean size) and at most 0.14 eV. In 1 case the larger cell gave no barrier. In one more the two cells' lowest sites were unlike structures, 2.8 eV apart.", "In 11 random cases on flat metals, a wider cell changed barriers by a mean of 0.01 eV (3% of their mean size) and at most 0.07 eV, and adsorption energies by a mean of 0.04 eV (1% of their mean size) and at most 0.11 eV. In one more the two cells' lowest sites were unlike structures, 1.1 eV apart."], "meanings": "An adsorption energy is from the clean slab and the free atom, and is negative where the atom binds. A barrier for hopping is the highest saddle on the lowest route that was found from the adatom's lowest site to a copy of it, less that site's energy. A structure counts as rearranged, and not as a site, if an atom of the slab has left its place, or if the adatom lies over 2 Å below where it would touch the slab from above (by covalent radii).", "energies_eV": {"barrier for hopping, in the easiest direction": {"r²SCAN+rVV10": 0.036, "PBEsol": 0.038, "RPBE": 0.033}, "adsorption energy": {"r²SCAN+rVV10": -2.715, "PBEsol": -2.602, "RPBE": -1.799}}, "agreement_between_methods": ["The barrier for hopping spans 0.005 eV among these 3 methods, or 14% of their mean size.", "The adsorption energy spans 0.916 eV among these 3 methods, or 39% of their mean size.", "They agree on the sign of each energy that more than one of them gives."], "rates_per_second": {"about": "At 25, 100, 250 and 400 °C, for crossing one copy of that saddle from the site that its barrier counts from, by transition-state theory with no tunnelling or recrossing. Every method takes r²SCAN+rVV10's prefactors, which treat the adatom alone, on a held slab, as a quantum harmonic oscillator. The prefactors haven't been checked against measurements, and an error of 0.1 eV in a barrier changes a rate 49-fold at 25 °C and 5.6-fold at 400 °C.", "hopping, in the easiest direction": {"prefactor": "1.2e12, 1.2e12, 1.2e12, 1.2e12 (from vibrations of 1.6, 1.6 and 4.2 THz at the site, and 2.1 and 4.2 THz across the saddle)", "note": "The barrier is under 3 kT from 25 °C in r²SCAN+rVV10, PBEsol and RPBE. The motion is then no longer by separate hops, and the rate is only a scale.", "r²SCAN+rVV10": "2.9e11, 3.9e11, 5.4e11, 6.4e11", "PBEsol": "2.7e11, 3.6e11, 5.1e11, 6.2e11", "RPBE": "3.3e11, 4.3e11, 5.7e11, 6.7e11", "fastest_over_slowest": "1.2, 1.2, 1.1, 1.1"}}, "routes_in_r²SCAN+rVV10": {"barrier for hopping, in the easiest direction": "Routes of this height span the whole plane. On the corrected potential one of them has 2 moves, of 1.4 and 1.4 Å, and advances by (1.2, -2.1) Å."}, "sites_and_saddles_in_r²SCAN+rVV10": {"lowest site": {"place": "an fcc hollow (above no atom of the second layer)", "nearest_neighbours_A": "3 Cu at 2.54", "height_over_the_clean_slab's_outermost_atom_A": 2.06, "most_displaced_atom_of_the_slab": "Cu, by 0.03 Å", "adatom's_Bader_charge_e": 0.04, "adatom's_Hirshfeld_moment_muB": 0.0, "change_in_the_work_function_eV": -0.58, "atoms_around_the_adatom_A": "Ag 0.00 0.00 0.00; Cu 1.26 -0.73 -2.08; Cu 0.00 1.46 -2.08; Cu -1.26 -0.73 -2.08; Cu 2.47 1.43 -2.04; Cu 0.00 -2.86 -2.04; Cu -2.48 1.43 -2.04"}, "saddle of the hop": {"energy_over_the_lowest_site_eV": 0.036, "place": "a bridge", "nearest_neighbours_A": "2 Cu at 2.48, 1 Cu at 2.88, 1 Cu at 2.93", "height_over_the_clean_slab's_outermost_atom_A": 2.06, "most_displaced_atom_of_the_slab": "Cu, by 0.08 Å", "adatom's_Bader_charge_e": 0.04, "adatom's_Hirshfeld_moment_muB": 0.0, "change_in_the_work_function_eV": -0.58, "adatom's_rough_share_of_the_motion_along_the_path": 0.98, "atoms_around_the_adatom_A": "Ag 0.00 0.00 0.00; Cu 0.62 -1.13 -2.12; Cu -0.67 1.10 -2.12; Cu 1.81 1.04 -1.99; Cu -1.86 -1.07 -1.99; Cu 3.08 -1.09 -2.05; Cu 0.59 3.22 -2.05; Cu -0.65 -3.24 -2.05; Cu -3.13 1.06 -2.05; Cu 0.60 0.34 -4.14"}, "other site 1": {"energy_over_the_lowest_site_eV": 0.007, "place": "an hcp hollow (above an atom of the second layer)", "nearest_neighbours_A": "1 Cu at 2.54, 2 Cu at 2.55", "height_over_the_clean_slab's_outermost_atom_A": 2.07, "most_displaced_atom_of_the_slab": "Cu, by 0.03 Å", "adatom's_Bader_charge_e": 0.04, "adatom's_Hirshfeld_moment_muB": 0.0, "change_in_the_work_function_eV": -0.59, "atoms_around_the_adatom_A": "Ag 0.00 0.00 0.00; Cu -1.26 0.73 -2.09; Cu 0.00 -1.45 -2.09; Cu 1.26 0.73 -2.09; Cu -2.48 -1.43 -2.05; Cu 0.00 2.86 -2.05; Cu 2.48 -1.43 -2.05; Cu 0.00 0.00 -4.15"}}, "clean_surface": {"work_function_eV": {"r²SCAN+rVV10": 4.97, "PBEsol": 4.97, "RPBE": 4.64}, "top_layer's_d_band_centre_from_the_Fermi_level_eV": {"r²SCAN+rVV10": {"Cu": -2.69}}}, "free_atom": {"moment_muB": {"r²SCAN+rVV10": 1.0, "PBEsol": 1.0, "RPBE": 1.0}}, "run_times": ["r²SCAN+rVV10 relaxation of a bulk metal in the DFT code (1 atoms): 8 s on 8 vCPUs (AMD EPYC).", "r²SCAN+rVV10 relaxation of a clean slab (64 atoms): 375 s on 16 vCPUs (AMD EPYC).", "search for sites and paths on the learned potential PET-MAD-S v1.6.0 (65 atoms): 203 s on 8 vCPUs (AMD EPYC).", "r²SCAN+rVV10 single points that steer the search in the DFT code, 2 runs (65 atoms): 12 to 26 s each on one H100.", "search for sites and paths on the learned potential PET-MAD-S v1.6.0, corrected to the DFT points so far, 2 runs (65 atoms): 125 to 270 s each on 8 vCPUs (AMD EPYC, Intel Xeon).", "r²SCAN+rVV10 points that settle a minimum, and its search for lower states, in the DFT code, 2 runs (65 atoms): 34 to 53 s each on one H100.", "r²SCAN+rVV10 points that settle a saddle, and its search for lower states, in the DFT code (65 atoms): 44 s on one H100.", "r²SCAN+rVV10 single point of a clean slab, with the search for lower states, in the DFT code (64 atoms): 268 s on 16 vCPUs (AMD EPYC).", "r²SCAN+rVV10 states of a free atom in the DFT code (1 atoms): 28 s on 8 vCPUs (AMD EPYC).", "r²SCAN+rVV10 single points for the adatom's vibrations in the DFT code, 2 runs (65 atoms): 19 to 24 s each on one H100.", "PBEsol relaxation of a bulk metal in the DFT code (1 atoms): 7 s on 8 vCPUs (AMD EPYC).", "PBEsol relaxation of a clean slab, 2 runs (64 atoms): 14 to 215 s each on 16 vCPUs (AMD EPYC).", "PBEsol single point of a clean slab, with the search for lower states, in the DFT code (64 atoms): 183 s on 16 vCPUs (AMD EPYC).", "PBEsol states of a free atom in the DFT code (1 atoms): 9 s on 8 vCPUs (AMD EPYC).", "PBEsol points that settle a minimum, and its search for lower states, in the DFT code, 2 runs (65 atoms): 23 s each on one H100.", "PBEsol points that settle a saddle, and its search for lower states, in the DFT code (65 atoms): 42 s on one H100.", "RPBE relaxation of a bulk metal in the DFT code (1 atoms): 6 s on 8 vCPUs (AMD EPYC).", "RPBE relaxation of a clean slab, 2 runs (64 atoms): 24 to 195 s each on 16 vCPUs (AMD EPYC).", "RPBE single point of a clean slab, with the search for lower states, in the DFT code (64 atoms): 233 s on 16 vCPUs (AMD EPYC).", "RPBE states of a free atom in the DFT code (1 atoms): 10 s on 8 vCPUs (AMD EPYC).", "RPBE points that settle a minimum, and its search for lower states, in the DFT code, 2 runs (65 atoms): 29 to 36 s each on one H100.", "RPBE points that settle a saddle, and its search for lower states, in the DFT code (65 atoms): 30 s on one H100."]}